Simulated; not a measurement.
{"material": "amorphous Sc₀.₅Y₀.₅O₁.₀₉N₀.₂₇ on GaN", "family": "amorphous insulators on GaN and silicon carbide", "design": {"channel": "GaN", "host": "Y", "guest": "Sc", "share": 0.5, "nitrogen": 0.2}, "what": "one periodic stack of amorphous Sc₀.₅Y₀.₅O₁.₀₉N₀.₂₇ and GaN(0001), with two interfaces", "formula": "Ga120Sc23Y23H18N134O57", "method": "Quenched from the melt with the learned potential PET-MAD, and partly relaxed in r²SCAN with the channel's inner planes held. The barriers use this stack's line-up, HSE06 edges for the channel, and dielectric-dependent PBE0 edges for the vibrating glass. The channel is two mirrored halves, whose backs are capped with hydrogen and face each other across a gap.", "check_against_measurements": {"summary": "Barriers for holes were compared with 18 photoemission values from three groups, mostly of simple oxides on GaN. A change of insulator within one group's values was 0.63 eV off, against 1.03 eV for predicting no change, but among the metal oxides alone it was hardly better than predicting no change. Barriers for electrons failed the same check (1.6 eV off, no better than no change), and oxynitrides, the interface's own dipole and the other properties are unchecked.", "properties": {"barrier for holes": {"bar": "missed, with an error in a change of 0.63 eV, where 0.5 was allowed and predicting no change gives 1.03", "least_change_taken_as_resolved": "0.65 eV"}}, "failed": {"barrier for electrons": "an error in a change of 1.63 eV, against a bar of 0.50 and 1.60 for predicting no change"}}, "known_limit": "Against 12 measured cases on GaN and SiC, ten of this method's conduction edges were within about 0.8 eV, as often high as low. MgO's was about 3 eV too low, and that of an oxide of Al and Ti 1.5 eV too high. So a change in the barrier for electrons between insulators was no better than predicting none.", "caveats": ["By our own rule, a cell is partly crystallised if its cations' strongest Bragg peak is over half a perfect crystal's. Glassy ones have 0.15 to 0.4 of it, and some lie between.", "The hybrid's gaps of these glasses can miss those of real films by about 2 eV either way. Silica's is 9.9 eV against a measured 8.9 (Afanas'ev and Stesmans, 2000), and MgO's barriers on GaN are 2.3 eV for holes and 0.1 for electrons, against a measured 1.2 and 2.8 (Supardan and colleagues, 2019)."], "quench_ps": 14.1, "partly_crystallised": false, "strongest_bragg_peak_of_the_cations": 0.381, "barriers_ev": {"electrons": 1.108, "holes": -0.144}, "r2scan_gap_at_one_k_point_ev": 1.496, "largest_force_left_ev_angstrom": 0.142, "structure_from_learned_potential": {"lattice_angstrom": [[9.567, 5.524, 0.0], [-9.567, 5.524, 0.0], [0.0, 0.0, 47.292]], "sites_fractional": [["Ga", 0.9949, 0.4965, 0.5944], ["Ga", 0.1567, 0.8236, 0.5945], ["Ga", 0.9945, 0.997, 0.5952], ["Ga", 0.1763, 0.35, 0.5924], ["Ga", 0.3368, 0.6764, 0.5945], ["Ga", 0.3252, 0.1636, 0.5937], ["Ga", 0.5154, 0.4895, 0.5948], ["Ga", 0.6575, 0.8294, 0.5952], ["Ga", 0.5029, 0.0147, 0.5929], ["Ga", 0.6623, 0.3473, 0.594], ["Ga", 0.8331, 0.6691, 0.5854], ["Ga", 0.8391, 0.1657, 0.5946], ["N", 0.1629, 0.662, 0.5796], ["N", 0.3241, 0.9948, 0.5811], ["N", 0.1597, 0.1687, 0.5815], ["N", 0.351, 0.5109, 0.5808], ["N", 0.5026, 0.8448, 0.5801], ["N", 0.4902, 0.3207, 0.5772], ["N", 0.6647, 0.6679, 0.5797], ["N", 0.8277, 0.9939, 0.5809], ["N", 0.6762, 0.1807, 0.5814], ["N", 0.8328, 0.5023, 0.5783], ["N", 0.9997, 0.8376, 0.5789], ["N", 0.002, 0.3342, 0.5799], ["Ga", 0.1663, 0.6659, 0.5387], ["Ga", 0.332, 0.9994, 0.539], ["Ga", 0.1659, 0.1671, 0.5391], ["Ga", 0.3365, 0.5021, 0.539], ["Ga", 0.5003, 0.8348, 0.5388], ["Ga", 0.4986, 0.3318, 0.5373], ["Ga", 0.664, 0.6668, 0.5377], ["Ga", 0.8325, 0.999, 0.5391], ["Ga", 0.6687, 0.169, 0.5391], ["Ga", 0.8335, 0.4982, 0.5372], ["Ga", 0.0022, 0.836, 0.5374], ["Ga", 0.0001, 0.3333, 0.5386], ["N", 0.0, 0.5, 0.5248], ["N", 0.1667, 0.8333, 0.5248], ["N", 0.0, 0.0, 0.5248], ["N", 0.1667, 0.3333, 0.5248], ["N", 0.3333, 0.6667, 0.5248], ["N", 0.3333, 0.1667, 0.5248], ["N", 0.5, 0.5, 0.5248], ["N", 0.6667, 0.8333, 0.5248], ["N", 0.5, 0.0, 0.5248], ["N", 0.6667, 0.3333, 0.5248], ["N", 0.8333, 0.6667, 0.5248], ["N", 0.8333, 0.1667, 0.5248], ["Ga", 0.0, 0.5, 0.4834], ["Ga", 0.1667, 0.8333, 0.4834], ["Ga", 0.0, 0.0, 0.4834], ["Ga", 0.1667, 0.3333, 0.4834], ["Ga", 0.3333, 0.6667, 0.4834], ["Ga", 0.3333, 0.1667, 0.4834], ["Ga", 0.5, 0.5, 0.4834], ["Ga", 0.6667, 0.8333, 0.4834], ["Ga", 0.5, 0.0, 0.4834], ["Ga", 0.6667, 0.3333, 0.4834], ["Ga", 0.8333, 0.6667, 0.4834], ["Ga", 0.8333, 0.1667, 0.4834], ["N", 0.1667, 0.6667, 0.4699], ["N", 0.3333, 1.0, 0.4699], ["N", 0.1667, 0.1667, 0.4699], ["N", 0.3333, 0.5, 0.4699], ["N", 0.5, 0.8333, 0.4699], ["N", 0.5, 0.3333, 0.4699], ["N", 0.6667, 0.6667, 0.4699], ["N", 0.8333, 1.0, 0.4699], ["N", 0.6667, 0.1667, 0.4699], ["N", 0.8333, 0.5, 0.4699], ["N", 0.0, 0.8333, 0.4699], ["N", 1.0, 0.3333, 0.4699], ["Ga", 0.1667, 0.6667, 0.4285], ["Ga", 0.3333, 1.0, 0.4285], ["Ga", 0.1667, 0.1667, 0.4285], ["Ga", 0.3333, 0.5, 0.4285], ["Ga", 0.5, 0.8333, 0.4285], ["Ga", 0.5, 0.3333, 0.4285], ["Ga", 0.6667, 0.6667, 0.4285], ["Ga", 0.8333, 1.0, 0.4285], ["Ga", 0.6667, 0.1667, 0.4285], ["Ga", 0.8333, 0.5, 0.4285], ["Ga", 0.0, 0.8333, 0.4285], ["Ga", 1.0, 0.3333, 0.4285], ["N", 0.0, 0.5, 0.415], ["N", 0.1667, 0.8333, 0.415], ["N", 0.0, 0.0, 0.415], ["N", 0.1667, 0.3333, 0.415], ["N", 0.3333, 0.6667, 0.415], ["N", 0.3333, 0.1667, 0.415], ["N", 0.5, 0.5, 0.415], ["N", 0.6667, 0.8333, 0.415], ["N", 0.5, 0.0, 0.415], ["N", 0.6667, 0.3333, 0.415], ["N", 0.8333, 0.6667, 0.415], ["N", 0.8333, 0.1667, 0.415], ["Ga", 0.0, 0.5, 0.3736], ["Ga", 0.1667, 0.8333, 0.3736], ["Ga", 0.0, 0.0, 0.3736], ["Ga", 0.1667, 0.3333, 0.3736], ["Ga", 0.3333, 0.6667, 0.3736], ["Ga", 0.3333, 0.1667, 0.3736], ["Ga", 0.5, 0.5, 0.3736], ["Ga", 0.6667, 0.8333, 0.3736], ["Ga", 0.5, 0.0, 0.3736], ["Ga", 0.6667, 0.3333, 0.3736], ["Ga", 0.8333, 0.6667, 0.3736], ["Ga", 0.8333, 0.1667, 0.3736], ["N", 0.1667, 0.6667, 0.3601], ["N", 0.3333, 1.0, 0.3601], ["N", 0.1667, 0.1667, 0.3601], ["N", 0.3333, 0.5, 0.3601], ["N", 0.5, 0.8333, 0.3601], ["N", 0.5, 0.3333, 0.3601], ["N", 0.6667, 0.6667, 0.3601], ["N", 0.8333, 1.0, 0.3601], ["N", 0.6667, 0.1667, 0.3601], ["N", 0.8333, 0.5, 0.3601], ["N", 0.0, 0.8333, 0.3601], ["N", 1.0, 0.3333, 0.3601], ["H", 0.3333, 1.0, 0.3385], ["H", 0.1667, 0.1667, 0.3385], ["H", 0.3333, 0.5, 0.3385], ["H", 0.5, 0.8333, 0.3385], ["H", 0.6667, 0.6667, 0.3385], ["H", 0.6667, 0.1667, 0.3385], ["H", 0.8333, 0.5, 0.3385], ["H", 0.0, 0.8333, 0.3385], ["H", 1.0, 0.3333, 0.3385], ["Ga", 0.9984, 0.4964, 0.9976], ["Ga", 0.1674, 0.831, 0.999], ["Ga", 0.0012, 0.0006, 0.9992], ["Ga", 0.1637, 0.3294, 0.9999], ["Ga", 0.334, 0.6674, 0.001], ["Ga", 0.3321, 0.1647, 0.9988], ["Ga", 0.5026, 0.498, 0.9995], ["Ga", 0.6678, 0.83, 0.9972], ["Ga", 0.4994, 0.9971, 0.9994], ["Ga", 0.6648, 0.3334, 0.0009], ["Ga", 0.8342, 0.6655, 0.0076], ["Ga", 0.8383, 0.1647, 0.0007], ["N", 0.1649, 0.6645, 0.0135], ["N", 0.3332, 0.9992, 0.0128], ["N", 0.1675, 0.1652, 0.0135], ["N", 0.3343, 0.4979, 0.0125], ["N", 0.503, 0.8328, 0.0133], ["N", 0.4968, 0.3305, 0.0137], ["N", 0.6658, 0.664, 0.0139], ["N", 0.833, 0.9954, 0.0135], ["N", 0.6682, 0.1656, 0.0127], ["N", 0.8334, 0.4979, 0.014], ["N", 0.0018, 0.8338, 0.0132], ["N", 0.0009, 0.3329, 0.014], ["Ga", 0.1661, 0.6661, 0.0546], ["Ga", 0.3337, 0.0003, 0.0544], ["Ga", 0.1672, 0.1669, 0.0547], ["Ga", 0.3331, 0.4994, 0.0545], ["Ga", 0.5009, 0.8337, 0.0546], ["Ga", 0.499, 0.3327, 0.0549], ["Ga", 0.6646, 0.6667, 0.0556], ["Ga", 0.8331, 0.9991, 0.0546], ["Ga", 0.6669, 0.1659, 0.0545], ["Ga", 0.8339, 0.4979, 0.0557], ["Ga", 0.0025, 0.8357, 0.0555], ["Ga", 0.0004, 0.3335, 0.0549], ["N", 0.0, 0.5, 0.0685], ["N", 0.1667, 0.8333, 0.0685], ["N", 0.0, 0.0, 0.0685], ["N", 0.1667, 0.3333, 0.0685], ["N", 0.3333, 0.6667, 0.0685], ["N", 0.3333, 0.1667, 0.0685], ["N", 0.5, 0.5, 0.0685], ["N", 0.6667, 0.8333, 0.0685], ["N", 0.5, 0.0, 0.0685], ["N", 0.6667, 0.3333, 0.0685], ["N", 0.8333, 0.6667, 0.0685], ["N", 0.8333, 0.1667, 0.0685], ["Ga", 0.0, 0.5, 0.1098], ["Ga", 0.1667, 0.8333, 0.1098], ["Ga", 0.0, 0.0, 0.1098], ["Ga", 0.1667, 0.3333, 0.1098], ["Ga", 0.3333, 0.6667, 0.1098], ["Ga", 0.3333, 0.1667, 0.1098], ["Ga", 0.5, 0.5, 0.1098], ["Ga", 0.6667, 0.8333, 0.1098], ["Ga", 0.5, 0.0, 0.1098], ["Ga", 0.6667, 0.3333, 0.1098], ["Ga", 0.8333, 0.6667, 0.1098], ["Ga", 0.8333, 0.1667, 0.1098], ["N", 0.1667, 0.6667, 0.1234], ["N", 0.3333, 1.0, 0.1234], ["N", 0.1667, 0.1667, 0.1234], ["N", 0.3333, 0.5, 0.1234], ["N", 0.5, 0.8333, 0.1234], ["N", 0.5, 0.3333, 0.1234], ["N", 0.6667, 0.6667, 0.1234], ["N", 0.8333, 1.0, 0.1234], ["N", 0.6667, 0.1667, 0.1234], ["N", 0.8333, 0.5, 0.1234], ["N", 0.0, 0.8333, 0.1234], ["N", 1.0, 0.3333, 0.1234], ["Ga", 0.1667, 0.6667, 0.1648], ["Ga", 0.3333, 1.0, 0.1648], ["Ga", 0.1667, 0.1667, 0.1648], ["Ga", 0.3333, 0.5, 0.1648], ["Ga", 0.5, 0.8333, 0.1648], ["Ga", 0.5, 0.3333, 0.1648], ["Ga", 0.6667, 0.6667, 0.1648], ["Ga", 0.8333, 1.0, 0.1648], ["Ga", 0.6667, 0.1667, 0.1648], ["Ga", 0.8333, 0.5, 0.1648], ["Ga", 0.0, 0.8333, 0.1648], ["Ga", 1.0, 0.3333, 0.1648], ["N", 0.0, 0.5, 0.1783], ["N", 0.1667, 0.8333, 0.1783], ["N", 0.0, 0.0, 0.1783], ["N", 0.1667, 0.3333, 0.1783], ["N", 0.3333, 0.6667, 0.1783], ["N", 0.3333, 0.1667, 0.1783], ["N", 0.5, 0.5, 0.1783], ["N", 0.6667, 0.8333, 0.1783], ["N", 0.5, 0.0, 0.1783], ["N", 0.6667, 0.3333, 0.1783], ["N", 0.8333, 0.6667, 0.1783], ["N", 0.8333, 0.1667, 0.1783], ["Ga", 0.0, 0.5, 0.2197], ["Ga", 0.1667, 0.8333, 0.2197], ["Ga", 0.0, 0.0, 0.2197], ["Ga", 0.1667, 0.3333, 0.2197], ["Ga", 0.3333, 0.6667, 0.2197], ["Ga", 0.3333, 0.1667, 0.2197], ["Ga", 0.5, 0.5, 0.2197], ["Ga", 0.6667, 0.8333, 0.2197], ["Ga", 0.5, 0.0, 0.2197], ["Ga", 0.6667, 0.3333, 0.2197], ["Ga", 0.8333, 0.6667, 0.2197], ["Ga", 0.8333, 0.1667, 0.2197], ["N", 0.1667, 0.6667, 0.2332], ["N", 0.3333, 1.0, 0.2332], ["N", 0.1667, 0.1667, 0.2332], ["N", 0.3333, 0.5, 0.2332], ["N", 0.5, 0.8333, 0.2332], ["N", 0.5, 0.3333, 0.2332], ["N", 0.6667, 0.6667, 0.2332], ["N", 0.8333, 1.0, 0.2332], ["N", 0.6667, 0.1667, 0.2332], ["N", 0.8333, 0.5, 0.2332], ["N", 0.0, 0.8333, 0.2332], ["N", 1.0, 0.3333, 0.2332], ["H", 0.3333, 1.0, 0.2548], ["H", 0.1667, 0.1667, 0.2548], ["H", 0.3333, 0.5, 0.2548], ["H", 0.5, 0.8333, 0.2548], ["H", 0.6667, 0.6667, 0.2548], ["H", 0.6667, 0.1667, 0.2548], ["H", 0.8333, 0.5, 0.2548], ["H", 0.0, 0.8333, 0.2548], ["H", 1.0, 0.3333, 0.2548], ["O", 0.0854, 0.7722, 0.6312], ["Y", 0.7996, 0.9368, 0.6614], ["O", 0.7779, 0.2493, 0.7353], ["O", 0.8269, 0.5434, 0.7443], ["O", 0.323, 0.8084, 0.9099], ["N", 0.1611, 0.5114, 0.91], ["O", 0.3095, 0.5333, 0.7951], ["Sc", 0.3149, 0.6469, 0.8817], ["N", 0.9552, 0.4769, 0.6333], ["Sc", 0.1448, 0.6409, 0.6522], ["N", 0.7402, 0.3417, 0.6778], ["N", 0.6766, 0.815, 0.9581], ["Sc", 0.4905, 0.5923, 0.819], ["O", 0.8297, 0.8285, 0.9122], ["N", 0.9957, 0.4876, 0.9586], ["N", 0.9153, 0.9482, 0.7623], ["O", 0.3568, 0.8225, 0.7443], ["Sc", 0.6676, 0.6615, 0.9285], ["O", 0.2713, 0.6081, 0.6872], ["Y", 0.4025, 0.2048, 0.8136], ["Y", 0.3333, 0.4954, 0.9373], ["O", 0.1856, 0.1944, 0.8148], ["Y", 0.9828, 0.8877, 0.8807], ["Sc", 0.1602, 0.1574, 0.9342], ["O", 0.8251, 0.5205, 0.8001], ["Sc", 0.1694, 0.8062, 0.8276], ["Y", 0.6875, 0.1846, 0.9404], ["O", 0.7935, 0.4261, 0.8521], ["Y", 0.2714, 0.9468, 0.7636], ["O", 0.3557, 0.9781, 0.8123], ["N", 0.4485, 0.1357, 0.6902], ["Sc", 0.8229, 0.6148, 0.8396], ["O", 0.5303, 0.7854, 0.799], ["O", 0.3277, 0.1667, 0.9587], ["O", 0.0082, 0.1685, 0.9097], ["O", 0.9422, 0.6757, 0.875], ["O", 0.5172, 0.0742, 0.6308], ["O", 0.6332, 0.7995, 0.6349], ["O", 0.2081, 0.3944, 0.6311], ["O", 0.1286, 0.7506, 0.7874], ["Y", 0.9855, 0.5012, 0.8795], ["Y", 0.8158, 0.5445, 0.6554], ["Sc", 0.9932, 0.5654, 0.7727], ["O", 0.6484, 0.3332, 0.9624], ["Y", 0.3144, 0.9852, 0.93], ["O", 0.663, 0.0075, 0.6846], ["Y", 0.1632, 0.2644, 0.8674], ["N", 0.3506, 0.1815, 0.7605], ["Sc", 0.5083, 0.2325, 0.6522], ["O", 0.1237, 0.8559, 0.727], ["O", 0.5149, 0.4985, 0.9597], ["O", 0.9947, 0.9807, 0.6351], ["O", 0.17, 0.0232, 0.9046], ["O", 0.0025, 0.3432, 0.6907], ["Sc", 0.8427, 0.1382, 0.8788], ["Y", 0.2796, 0.3412, 0.7726], ["O", 0.6777, 0.12, 0.8512], ["O", 0.114, 0.2673, 0.7416], ["Y", 0.8378, 0.3073, 0.8193], ["Sc", 0.4936, 0.4889, 0.8776], ["O", 0.8084, 0.1044, 0.7972], ["Sc", 0.6603, 0.409, 0.7756], ["O", 0.3188, 0.1782, 0.6332], ["Y", 0.15, 0.2006, 0.6524], ["O", 0.0206, 0.4282, 0.7936], ["N", 0.3362, 0.7051, 0.6334], ["O", 0.2998, 0.363, 0.6857], ["O", 0.6161, 0.2328, 0.7983], ["Sc", 0.1633, 0.657, 0.9418], ["O", 0.1703, 0.8281, 0.9602], ["Y", 0.0801, 0.8779, 0.6709], ["O", 0.6455, 0.616, 0.8461], ["Y", 0.8951, 0.1362, 0.7527], ["O", 0.8526, 0.7907, 0.6857], ["N", 0.1827, 0.656, 0.8493], ["O", 0.9443, 0.0438, 0.8574], ["Y", 0.9678, 0.0083, 0.8101], ["N", 0.008, 0.33, 0.8529], ["O", 0.113, 0.0708, 0.6891], ["Sc", 0.2008, 0.7265, 0.7131], ["O", 0.3249, 0.3276, 0.9095], ["O", 0.4553, 0.292, 0.856], ["O", 0.5, 0.9979, 0.9598], ["O", 0.8515, 0.1615, 0.9613], ["O", 0.9985, 0.8392, 0.8304], ["Y", 0.3835, 0.5551, 0.6553], ["O", 0.014, 0.0136, 0.9605], ["Sc", 0.1682, 0.4905, 0.827], ["Y", 0.5842, 0.0024, 0.8116], ["Y", 0.46, 0.9057, 0.6596], ["O", 0.3348, 0.671, 0.9616], ["O", 0.8687, 0.1416, 0.6335], ["Y", 0.9042, 0.7894, 0.733], ["O", 0.256, 0.8358, 0.6765], ["Sc", 0.1916, 0.4316, 0.7133], ["N", 0.3387, 0.4981, 0.8525], ["O", 0.9997, 0.6276, 0.6868], ["O", 0.5108, 0.1709, 0.9145], ["O", 0.0867, 0.5418, 0.7355], ["N", 0.4945, 0.6481, 0.906], ["Sc", 0.0054, 0.3391, 0.9354], ["O", 0.7037, 0.0167, 0.912], ["O", 0.8342, 0.3009, 0.9042], ["N", 0.6143, 0.4458, 0.6272], ["O", 0.6272, 0.4693, 0.9062], ["O", 0.5121, 0.4408, 0.7945], ["Sc", 0.3919, 0.6821, 0.7653], ["Y", 0.5177, 0.8392, 0.932], ["Sc", 0.8972, 0.4392, 0.7132], ["O", 0.1581, 0.3188, 0.96], ["Sc", 0.8428, 0.9823, 0.9382], ["O", 0.3645, 0.527, 0.741], ["Y", 0.6189, 0.2704, 0.8757], ["Sc", 0.5033, 0.3308, 0.9365], ["Y", 0.305, 0.1893, 0.713], ["Sc", 0.6359, 0.1613, 0.7037], ["Sc", 0.8854, 0.301, 0.6568]]}, "structure_after_r2scan": {"lattice_angstrom": [[9.567, 5.524, 0.0], [-9.567, 5.524, 0.0], [0.0, 0.0, 47.292]], "sites_fractional": [["Ga", 0.9934, 0.4952, 0.5949], ["Ga", 0.1568, 0.8225, 0.5944], ["Ga", 0.9947, 0.9956, 0.5948], ["Ga", 0.1757, 0.3491, 0.5924], ["Ga", 0.3367, 0.6747, 0.5946], ["Ga", 0.3258, 0.164, 0.5937], ["Ga", 0.5165, 0.4902, 0.595], ["Ga", 0.6584, 0.8317, 0.5955], ["Ga", 0.5029, 0.0149, 0.5934], ["Ga", 0.6628, 0.3481, 0.5944], ["Ga", 0.833, 0.6686, 0.5866], ["Ga", 0.8414, 0.1661, 0.5951], ["N", 0.1626, 0.6609, 0.5798], ["N", 0.3247, 0.9951, 0.5812], ["N", 0.16, 0.1683, 0.5813], ["N", 0.3507, 0.5096, 0.5808], ["N", 0.5023, 0.845, 0.5803], ["N", 0.4908, 0.3211, 0.5773], ["N", 0.6653, 0.6693, 0.58], ["N", 0.8286, 0.9947, 0.5808], ["N", 0.6768, 0.1804, 0.5819], ["N", 0.8325, 0.5022, 0.5785], ["N", 0.9997, 0.8361, 0.5789], ["N", 0.002, 0.3342, 0.5798], ["Ga", 0.1661, 0.6656, 0.539], ["Ga", 0.3321, 0.9993, 0.5392], ["Ga", 0.1659, 0.1671, 0.5392], ["Ga", 0.3367, 0.5021, 0.5392], ["Ga", 0.5003, 0.8349, 0.539], ["Ga", 0.4987, 0.3318, 0.5375], ["Ga", 0.6644, 0.6671, 0.5381], ["Ga", 0.8324, 0.9991, 0.5392], ["Ga", 0.669, 0.1693, 0.5396], ["Ga", 0.8336, 0.4986, 0.5375], ["Ga", 0.0018, 0.8354, 0.5376], ["Ga", 1.0, 0.3334, 0.5388], ["N", 0.0, 0.5, 0.5248], ["N", 0.1667, 0.8333, 0.5248], ["N", 0.0, 0.0, 0.5248], ["N", 0.1667, 0.3333, 0.5248], ["N", 0.3333, 0.6667, 0.5248], ["N", 0.3333, 0.1667, 0.5248], ["N", 0.5, 0.5, 0.5248], ["N", 0.6667, 0.8333, 0.5248], ["N", 0.5, 0.0, 0.5248], ["N", 0.6667, 0.3333, 0.5248], ["N", 0.8333, 0.6667, 0.5248], ["N", 0.8333, 0.1667, 0.5248], ["Ga", 0.0, 0.5, 0.4834], ["Ga", 0.1667, 0.8333, 0.4834], ["Ga", 0.0, 0.0, 0.4834], ["Ga", 0.1667, 0.3333, 0.4834], ["Ga", 0.3333, 0.6667, 0.4834], ["Ga", 0.3333, 0.1667, 0.4834], ["Ga", 0.5, 0.5, 0.4834], ["Ga", 0.6667, 0.8333, 0.4834], ["Ga", 0.5, 0.0, 0.4834], ["Ga", 0.6667, 0.3333, 0.4834], ["Ga", 0.8333, 0.6667, 0.4834], ["Ga", 0.8333, 0.1667, 0.4834], ["N", 0.1667, 0.6667, 0.4699], ["N", 0.3333, 1.0, 0.4699], ["N", 0.1667, 0.1667, 0.4699], ["N", 0.3333, 0.5, 0.4699], ["N", 0.5, 0.8333, 0.4699], ["N", 0.5, 0.3333, 0.4699], ["N", 0.6667, 0.6667, 0.4699], ["N", 0.8333, 1.0, 0.4699], ["N", 0.6667, 0.1667, 0.4699], ["N", 0.8333, 0.5, 0.4699], ["N", 0.0, 0.8333, 0.4699], ["N", 1.0, 0.3333, 0.4699], ["Ga", 0.1667, 0.6667, 0.4285], ["Ga", 0.3333, 1.0, 0.4285], ["Ga", 0.1667, 0.1667, 0.4285], ["Ga", 0.3333, 0.5, 0.4285], ["Ga", 0.5, 0.8333, 0.4285], ["Ga", 0.5, 0.3333, 0.4285], ["Ga", 0.6667, 0.6667, 0.4285], ["Ga", 0.8333, 1.0, 0.4285], ["Ga", 0.6667, 0.1667, 0.4285], ["Ga", 0.8333, 0.5, 0.4285], ["Ga", 0.0, 0.8333, 0.4285], ["Ga", 1.0, 0.3333, 0.4285], ["N", 0.0, 0.5, 0.415], ["N", 0.1667, 0.8333, 0.415], ["N", 0.0, 0.0, 0.415], ["N", 0.1667, 0.3333, 0.415], ["N", 0.3333, 0.6667, 0.415], ["N", 0.3333, 0.1667, 0.415], ["N", 0.5, 0.5, 0.415], ["N", 0.6667, 0.8333, 0.415], ["N", 0.5, 0.0, 0.415], ["N", 0.6667, 0.3333, 0.415], ["N", 0.8333, 0.6667, 0.415], ["N", 0.8333, 0.1667, 0.415], ["Ga", 0.0, 0.5, 0.3736], ["Ga", 0.1667, 0.8333, 0.3736], ["Ga", 0.0, 0.0, 0.3736], ["Ga", 0.1667, 0.3333, 0.3736], ["Ga", 0.3333, 0.6667, 0.3736], ["Ga", 0.3333, 0.1667, 0.3736], ["Ga", 0.5, 0.5, 0.3736], ["Ga", 0.6667, 0.8333, 0.3736], ["Ga", 0.5, 0.0, 0.3736], ["Ga", 0.6667, 0.3333, 0.3736], ["Ga", 0.8333, 0.6667, 0.3736], ["Ga", 0.8333, 0.1667, 0.3736], ["N", 0.1667, 0.6667, 0.3601], ["N", 0.3333, 1.0, 0.3601], ["N", 0.1667, 0.1667, 0.3601], ["N", 0.3333, 0.5, 0.3601], ["N", 0.5, 0.8333, 0.3601], ["N", 0.5, 0.3333, 0.3601], ["N", 0.6667, 0.6667, 0.3601], ["N", 0.8333, 1.0, 0.3601], ["N", 0.6667, 0.1667, 0.3601], ["N", 0.8333, 0.5, 0.3601], ["N", 0.0, 0.8333, 0.3601], ["N", 1.0, 0.3333, 0.3601], ["H", 0.3333, 1.0, 0.3385], ["H", 0.1667, 0.1667, 0.3385], ["H", 0.3333, 0.5, 0.3385], ["H", 0.5, 0.8333, 0.3385], ["H", 0.6667, 0.6667, 0.3385], ["H", 0.6667, 0.1667, 0.3385], ["H", 0.8333, 0.5, 0.3385], ["H", 0.0, 0.8333, 0.3385], ["H", 1.0, 0.3333, 0.3385], ["Ga", 0.9993, 0.4969, 0.9975], ["Ga", 0.1681, 0.8316, 0.9989], ["Ga", 0.0016, 0.0013, 0.999], ["Ga", 0.1639, 0.3296, 0.9996], ["Ga", 0.3346, 0.668, 0.0008], ["Ga", 0.3323, 0.1651, 0.9986], ["Ga", 0.5032, 0.4986, 0.9993], ["Ga", 0.6683, 0.8306, 0.9971], ["Ga", 0.4998, 0.9977, 0.9991], ["Ga", 0.6649, 0.3334, 0.0006], ["Ga", 0.8344, 0.666, 0.007], ["Ga", 0.8385, 0.1653, 0.0005], ["N", 0.166, 0.6654, 0.0135], ["N", 0.3339, 1.0, 0.0127], ["N", 0.1681, 0.1658, 0.0133], ["N", 0.3347, 0.4983, 0.0123], ["N", 0.5033, 0.8335, 0.0132], ["N", 0.4971, 0.331, 0.0136], ["N", 0.6661, 0.6643, 0.0139], ["N", 0.8337, 0.9963, 0.0134], ["N", 0.6686, 0.166, 0.0127], ["N", 0.8337, 0.4984, 0.0138], ["N", 0.0024, 0.8343, 0.013], ["N", 0.0015, 0.3329, 0.014], ["Ga", 0.1663, 0.6663, 0.0544], ["Ga", 0.3339, 0.0005, 0.0542], ["Ga", 0.1673, 0.167, 0.0545], ["Ga", 0.3331, 0.4994, 0.0542], ["Ga", 0.5009, 0.8338, 0.0543], ["Ga", 0.4989, 0.3327, 0.0546], ["Ga", 0.6647, 0.6667, 0.0554], ["Ga", 0.8331, 0.9993, 0.0543], ["Ga", 0.6669, 0.1659, 0.0543], ["Ga", 0.8339, 0.4981, 0.0554], ["Ga", 0.0024, 0.8357, 0.0552], ["Ga", 0.0005, 0.3335, 0.0547], ["N", 0.0, 0.5, 0.0685], ["N", 0.1667, 0.8333, 0.0685], ["N", 0.0, 0.0, 0.0685], ["N", 0.1667, 0.3333, 0.0685], ["N", 0.3333, 0.6667, 0.0685], ["N", 0.3333, 0.1667, 0.0685], ["N", 0.5, 0.5, 0.0685], ["N", 0.6667, 0.8333, 0.0685], ["N", 0.5, 0.0, 0.0685], ["N", 0.6667, 0.3333, 0.0685], ["N", 0.8333, 0.6667, 0.0685], ["N", 0.8333, 0.1667, 0.0685], ["Ga", 0.0, 0.5, 0.1098], ["Ga", 0.1667, 0.8333, 0.1098], ["Ga", 0.0, 0.0, 0.1098], ["Ga", 0.1667, 0.3333, 0.1098], ["Ga", 0.3333, 0.6667, 0.1098], ["Ga", 0.3333, 0.1667, 0.1098], ["Ga", 0.5, 0.5, 0.1098], ["Ga", 0.6667, 0.8333, 0.1098], ["Ga", 0.5, 0.0, 0.1098], ["Ga", 0.6667, 0.3333, 0.1098], ["Ga", 0.8333, 0.6667, 0.1098], ["Ga", 0.8333, 0.1667, 0.1098], ["N", 0.1667, 0.6667, 0.1234], ["N", 0.3333, 1.0, 0.1234], ["N", 0.1667, 0.1667, 0.1234], ["N", 0.3333, 0.5, 0.1234], ["N", 0.5, 0.8333, 0.1234], ["N", 0.5, 0.3333, 0.1234], ["N", 0.6667, 0.6667, 0.1234], ["N", 0.8333, 1.0, 0.1234], ["N", 0.6667, 0.1667, 0.1234], ["N", 0.8333, 0.5, 0.1234], ["N", 0.0, 0.8333, 0.1234], ["N", 1.0, 0.3333, 0.1234], ["Ga", 0.1667, 0.6667, 0.1648], ["Ga", 0.3333, 1.0, 0.1648], ["Ga", 0.1667, 0.1667, 0.1648], ["Ga", 0.3333, 0.5, 0.1648], ["Ga", 0.5, 0.8333, 0.1648], ["Ga", 0.5, 0.3333, 0.1648], ["Ga", 0.6667, 0.6667, 0.1648], ["Ga", 0.8333, 1.0, 0.1648], ["Ga", 0.6667, 0.1667, 0.1648], ["Ga", 0.8333, 0.5, 0.1648], ["Ga", 0.0, 0.8333, 0.1648], ["Ga", 1.0, 0.3333, 0.1648], ["N", 0.0, 0.5, 0.1783], ["N", 0.1667, 0.8333, 0.1783], ["N", 0.0, 0.0, 0.1783], ["N", 0.1667, 0.3333, 0.1783], ["N", 0.3333, 0.6667, 0.1783], ["N", 0.3333, 0.1667, 0.1783], ["N", 0.5, 0.5, 0.1783], ["N", 0.6667, 0.8333, 0.1783], ["N", 0.5, 0.0, 0.1783], ["N", 0.6667, 0.3333, 0.1783], ["N", 0.8333, 0.6667, 0.1783], ["N", 0.8333, 0.1667, 0.1783], ["Ga", 0.0, 0.5, 0.2197], ["Ga", 0.1667, 0.8333, 0.2197], ["Ga", 0.0, 0.0, 0.2197], ["Ga", 0.1667, 0.3333, 0.2197], ["Ga", 0.3333, 0.6667, 0.2197], ["Ga", 0.3333, 0.1667, 0.2197], ["Ga", 0.5, 0.5, 0.2197], ["Ga", 0.6667, 0.8333, 0.2197], ["Ga", 0.5, 0.0, 0.2197], ["Ga", 0.6667, 0.3333, 0.2197], ["Ga", 0.8333, 0.6667, 0.2197], ["Ga", 0.8333, 0.1667, 0.2197], ["N", 0.1667, 0.6667, 0.2332], ["N", 0.3333, 1.0, 0.2332], ["N", 0.1667, 0.1667, 0.2332], ["N", 0.3333, 0.5, 0.2332], ["N", 0.5, 0.8333, 0.2332], ["N", 0.5, 0.3333, 0.2332], ["N", 0.6667, 0.6667, 0.2332], ["N", 0.8333, 1.0, 0.2332], ["N", 0.6667, 0.1667, 0.2332], ["N", 0.8333, 0.5, 0.2332], ["N", 0.0, 0.8333, 0.2332], ["N", 1.0, 0.3333, 0.2332], ["H", 0.3333, 1.0, 0.2548], ["H", 0.1667, 0.1667, 0.2548], ["H", 0.3333, 0.5, 0.2548], ["H", 0.5, 0.8333, 0.2548], ["H", 0.6667, 0.6667, 0.2548], ["H", 0.6667, 0.1667, 0.2548], ["H", 0.8333, 0.5, 0.2548], ["H", 0.0, 0.8333, 0.2548], ["H", 1.0, 0.3333, 0.2548], ["O", 0.0874, 0.7698, 0.631], ["Y", 0.8088, 0.9394, 0.6624], ["O", 0.7736, 0.2499, 0.7356], ["O", 0.8284, 0.5447, 0.7439], ["O", 0.3243, 0.809, 0.9096], ["N", 0.1613, 0.5116, 0.9101], ["O", 0.3113, 0.5343, 0.7951], ["Sc", 0.314, 0.647, 0.8814], ["N", 0.952, 0.4741, 0.6339], ["Sc", 0.1446, 0.6368, 0.6523], ["N", 0.7359, 0.3413, 0.6783], ["N", 0.6777, 0.8146, 0.9581], ["Sc", 0.4914, 0.5923, 0.8187], ["O", 0.83, 0.8289, 0.912], ["N", 0.9984, 0.4889, 0.9587], ["N", 0.9088, 0.9429, 0.761], ["O", 0.3582, 0.8211, 0.744], ["Sc", 0.6674, 0.661, 0.9277], ["O", 0.2685, 0.6028, 0.6872], ["Y", 0.4005, 0.2038, 0.8129], ["Y", 0.3334, 0.4953, 0.9371], ["O", 0.1836, 0.1939, 0.815], ["Y", 0.9815, 0.8872, 0.8801], ["Sc", 0.1607, 0.1575, 0.9336], ["O", 0.8259, 0.5174, 0.8], ["Sc", 0.1674, 0.806, 0.827], ["Y", 0.6876, 0.1844, 0.9396], ["O", 0.793, 0.4253, 0.8519], ["Y", 0.2718, 0.9444, 0.7633], ["O", 0.3543, 0.9777, 0.812], ["N", 0.4426, 0.1391, 0.6909], ["Sc", 0.8225, 0.6137, 0.839], ["O", 0.5321, 0.7863, 0.7988], ["O", 0.3275, 0.1667, 0.9586], ["O", 0.0081, 0.1684, 0.9095], ["O", 0.9422, 0.6763, 0.8745], ["O", 0.516, 0.071, 0.6314], ["O", 0.6386, 0.8152, 0.6353], ["O", 0.2046, 0.3892, 0.631], ["O", 0.1275, 0.7497, 0.7868], ["Y", 0.9844, 0.501, 0.8791], ["Y", 0.8143, 0.5477, 0.6569], ["Sc", 0.9932, 0.564, 0.7727], ["O", 0.6475, 0.3314, 0.9623], ["Y", 0.3154, 0.9855, 0.9295], ["O", 0.6695, 0.015, 0.6846], ["Y", 0.1629, 0.2626, 0.8662], ["N", 0.3417, 0.1755, 0.7607], ["Sc", 0.5053, 0.2307, 0.653], ["O", 0.1283, 0.8612, 0.7256], ["O", 0.5155, 0.4989, 0.9597], ["O", 0.9951, 0.9758, 0.6343], ["O", 0.1687, 0.0214, 0.9044], ["O", 0.9977, 0.3423, 0.6912], ["Sc", 0.8441, 0.1392, 0.8783], ["Y", 0.2781, 0.3408, 0.7728], ["O", 0.6776, 0.1194, 0.8509], ["O", 0.1117, 0.2633, 0.7418], ["Y", 0.8379, 0.3066, 0.8189], ["Sc", 0.4925, 0.4864, 0.877], ["O", 0.8082, 0.1037, 0.7966], ["Sc", 0.6615, 0.4078, 0.7755], ["O", 0.319, 0.1798, 0.633], ["Y", 0.145, 0.1951, 0.652], ["O", 0.0217, 0.4269, 0.7934], ["N", 0.3362, 0.6968, 0.6335], ["O", 0.2894, 0.3531, 0.6859], ["O", 0.6151, 0.2308, 0.798], ["Sc", 0.1642, 0.6577, 0.9415], ["O", 0.1727, 0.8291, 0.9602], ["Y", 0.0839, 0.8736, 0.6709], ["O", 0.6441, 0.6125, 0.846], ["Y", 0.8912, 0.1333, 0.752], ["O", 0.8499, 0.7764, 0.6837], ["N", 0.1818, 0.656, 0.8489], ["O", 0.9445, 0.0444, 0.8569], ["Y", 0.965, 0.008, 0.8096], ["N", 0.0061, 0.3287, 0.8527], ["O", 0.0912, 0.0598, 0.6887], ["Sc", 0.2034, 0.7256, 0.7129], ["O", 0.326, 0.3272, 0.9097], ["O", 0.4522, 0.2886, 0.8558], ["O", 0.5007, 0.9979, 0.9597], ["O", 0.851, 0.1619, 0.9613], ["O", 0.9951, 0.8384, 0.8298], ["Y", 0.3758, 0.543, 0.6561], ["O", 0.0145, 0.0149, 0.9605], ["Sc", 0.1683, 0.4905, 0.8267], ["Y", 0.5835, 0.003, 0.8113], ["Y", 0.4674, 0.899, 0.659], ["O", 0.3357, 0.6719, 0.9614], ["O", 0.8792, 0.1451, 0.6338], ["Y", 0.9045, 0.7866, 0.7321], ["O", 0.2623, 0.8335, 0.676], ["Sc", 0.1866, 0.428, 0.7138], ["N", 0.3379, 0.4973, 0.8524], ["O", 0.003, 0.6284, 0.687], ["O", 0.5112, 0.1711, 0.9142], ["O", 0.087, 0.5408, 0.7354], ["N", 0.4941, 0.6481, 0.9058], ["Sc", 0.0057, 0.3398, 0.935], ["O", 0.7047, 0.0172, 0.912], ["O", 0.8356, 0.301, 0.9041], ["N", 0.6175, 0.4498, 0.627], ["O", 0.6265, 0.4691, 0.906], ["O", 0.5114, 0.4382, 0.794], ["Sc", 0.3942, 0.6821, 0.7653], ["Y", 0.5187, 0.8394, 0.9315], ["Sc", 0.8962, 0.4394, 0.7136], ["O", 0.1585, 0.319, 0.9599], ["Sc", 0.8434, 0.9827, 0.9378], ["O", 0.3616, 0.5249, 0.7409], ["Y", 0.6175, 0.2689, 0.875], ["Sc", 0.5029, 0.3308, 0.9361], ["Y", 0.286, 0.1758, 0.7139], ["Sc", 0.6301, 0.1617, 0.7042], ["Sc", 0.8792, 0.2968, 0.6575]]}, "definitions": "The barrier for holes is the channel's valence edge less the insulator's, and that for electrons is the insulator's conduction edge less the channel's. By our own rule, the glass's valence edge passes over one filled level for every 20 anions, which in oxides usually puts it 0.2 to 0.7 eV under the highest, and with nitrogen can put it further. Its conduction edge passes over up to as many empty levels that are spread over fewer than ten atoms.", "run_times": ["r²SCAN and HSE06 on the channel's crystal (4 atoms): 11 s on 16 vCPUs (Intel Xeon).", "melt, quench and vibrations of the glass with PET-MAD, 6 runs (104 atoms): 1,481 to 5,841 s each on 4 vCPUs (AMD EPYC).", "r²SCAN relaxation of the glass in the DFT code, 6 runs (104 atoms): 100 to 477 s each on 16 vCPUs (AMD EPYC).", "levels of the glass in the DFT code, once with HSE06 and twice with dielectric-dependent PBE0, 6 runs (104 atoms): 223 to 449 s each on 16 vCPUs (AMD EPYC, Intel Xeon).", "melt and quench of the insulator on the channel with PET-MAD, 10 runs (285 atoms): 625 to 1,804 s each on 16 vCPUs (AMD EPYC, Intel Xeon).", "r²SCAN relaxation of the stack in the DFT code, 10 runs (375 atoms): 443 to 846 s each on 16 vCPUs (Intel Xeon)."]}